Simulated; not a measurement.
{"formula": "Bi2GeS4", "space_group": "R-3m", "property": "Seebeck coefficient against doping and temperature", "of": {"carriers": "electrons"}, "method": {"name": "Boltzmann equation at a constant relaxation time, on r²SCAN's bands with spin–orbit coupling and without rVV10", "program": "The DFT code and BoltzTraP2 26.3.1", "known_error": "In our tests on 18 doped crystals with gaps under 1 eV in r²SCAN, it missed 76 measured coefficients by 24 μV/K in the median, and nine in ten by under 100. Our checks add no k-points between the lines that a note describes, so a value can occasionally be off by several times what they show, above all where many bands cross near an edge, as in a supercell."}, "notes": ["Each mass is that of one parabolic band with as many electrons and the same conductivity or Seebeck coefficient. Those are of the electrons alone, and count the undoped crystal's own among them.", "While one sign of carrier conducts, the coefficient depends on how the relaxation time changes with energy, and not on its length. The second set of values has scattering in proportion to the density of states, which in doped crystals missed measurements by more, nearly always falling short, and sometimes had the wrong sign.", "Doping only moves the Fermi level in the static crystal's bands, which is crude at 10²¹ per cm³. Phonon drag and polarons are left out, and whether the crystal can be so doped or so heated isn't calculated.", "The remaining notes are on the crystal's structure and ground state.", "The ground state's two gaps alone don't show whether spin–orbit coupling has inverted the bands.", "Without spin–orbit coupling, the gap in r²SCAN+rVV10 of a compound of Pb, Bi or Po can be far wider than the real one, as it is in PbTe and Bi₂Te₃.", "With spin–orbit coupling a gap in r²SCAN+rVV10 is usually too narrow, unless the bands are inverted, so it needn't be nearer the real one than the gap without."], "caution": "Some of these results are doubtful; see the notes after them.", "structure": {"cell": {"a": 3.959, "c": 37.547}, "sites": [["Bi", "6c", 0, 0, 0.4238], ["Ge", "3a", 0, 0, 0], ["S", "6c", 0, 0, 0.1294], ["S", "6c", 0, 0, 0.2936]], "relaxed_in": "r²SCAN+rVV10", "starting_structure": "a calculated one, made by putting other elements into a structure from the Materials Project or the Crystallography Open Database and relaxing it with the learned potential PET-OMat"}, "values": {"net_doping_per_cm3": [1e+18, 1e+19, 1e+20, 1e+21], "seebeck_coefficient_microvolt_per_K": {"300 K": [-369, -186, -57, null], "600 K": [-297, -275, -114, null], "900 K": [-18, -182, -160, null]}, "seebeck_coefficient_with_scattering_by_density_of_states_microvolt_per_K": {"300 K": [-302, -120, -17, null], "600 K": [-365, -206, -58, null], "900 K": [-259, -233, -99, null]}, "seebeck_coefficient_by_axis_microvolt_per_K": {"a": {"300 K": [-372, -189, -59, null], "600 K": [-352, -279, -116, null], "900 K": [-106, -225, -161, null]}, "c": {"300 K": [-332, -141, 22, null], "600 K": [260, -186, -41, null], "900 K": [462, 321, -110, null]}}, "conductivity_over_relaxation_time_1e18_per_ohm_m_s": {"300 K": [0.083, 0.78, 5.1, null], "600 K": [0.089, 0.6, 4.5, null], "900 K": [0.54, 0.73, 4.1, null]}, "conductivity_over_relaxation_time_by_axis_1e18_per_ohm_m_s": {"a": {"300 K": [0.12, 1.1, 7.5, null], "600 K": [0.12, 0.86, 6.7, null], "900 K": [0.68, 1.0, 6.0, null]}, "c": {"300 K": [0.018, 0.15, 0.33, null], "600 K": [0.024, 0.08, 0.3, null], "900 K": [0.25, 0.17, 0.29, null]}}, "undoped_seebeck_coefficient_microvolt_per_K": {"300 K": -117, "600 K": -9, "900 K": 11}, "undoped_seebeck_coefficient_with_scattering_by_density_of_states_microvolt_per_K": {"300 K": -750, "600 K": -384, "900 K": -260}, "undoped_seebeck_coefficient_by_axis_microvolt_per_K": {"a": {"300 K": -359, "600 K": -142, "900 K": -82}, "c": {"300 K": 737, "600 K": 557, "900 K": 470}}, "undoped_conductivity_over_relaxation_time_1e18_per_ohm_m_s": {"300 K": 0.00016, "600 K": 0.059, "900 K": 0.53}, "undoped_conductivity_over_relaxation_time_by_axis_1e18_per_ohm_m_s": {"a": {"300 K": 0.00019, "600 K": 0.072, "900 K": 0.66}, "c": {"300 K": 0.00011, "600 K": 0.034, "900 K": 0.26}}, "undoped_carriers_of_each_sign_per_cm3": {"300 K": 1200000000000000.0, "600 K": 5.7e+17, "900 K": 6.5e+18}, "fermi_level_above_the_conduction_band_bottom_eV": {"300 K": [-0.04, 0.03, 0.15, null], "600 K": [-0.15, -0.03, 0.13, null], "900 K": [-0.14, -0.09, 0.1, null]}, "conductivity_mass_in_electron_masses": {"300 K": [0.34, 0.36, 0.55, null], "600 K": [0.45, 0.47, 0.62, null], "900 K": [0.58, 0.58, 0.69, null]}, "seebeck_mass_in_electron_masses": {"300 K": [0.38, 0.39, 0.42, null], "600 K": [0.42, 0.43, 0.46, null], "900 K": [0.46, 0.46, 0.49, null]}, "highest_power_factor_over_relaxation_time_1e10_W_per_m_K2_s": {"300 K": 2.8, "600 K": 6.4, "900 K": 20}, "doping_at_that_power_factor_per_cm3": {"300 K": 2e+19, "600 K": 5e+19, "900 K": 9e+20}, "seebeck_coefficient_at_that_power_factor_microvolt_per_K": {"300 K": -140, "600 K": -159, "900 K": -89}, "with_a_coefficient_of_at_least_100_microvolt_per_K": {"highest_power_factor_over_relaxation_time_1e10_W_per_m_K2_s": {"900 K": 11}, "doping_at_that_power_factor_per_cm3": {"900 K": 3e+20}, "seebeck_coefficient_at_that_power_factor_microvolt_per_K": {"900 K": -100}}, "gap_of_these_bands_eV": 0.5}, "ground_state": {"method": "r²SCAN+rVV10", "program": "dft", "energy_above_hull_meV_per_atom": 68, "magnetic_order": "none"}, "notes_on_the_results": {"notes": ["The undoped crystal's own electrons and holes change the coefficient by 10 μV/K or more up to 10¹⁸ per cm³ at 600 K and up to 10¹⁹ at 900 K, and the second set's often at heavier doping and lower temperature too. Those values hang on the gap, and on giving electrons and holes the same relaxation time. r²SCAN usually makes a gap too narrow. HSE06 gives these bands a gap of 0.73 eV.", "The bands have a gap of 0.50 eV, against a gap of 0.96 eV without spin–orbit coupling.", "The sums count the calculated bands' states within 1.2 eV of the band edges, with BoltzTraP2's limit on the Fermi function's argument (fd._FD_XMAX) set to 60. For the second set, our script finds the mean squared velocity at each energy in bins of 0.005 meV, on up to eight randomly shifted k-meshes.", "BoltzTraP2 interpolated the bands from 3,300 k-points that symmetry leaves distinct, and misses further points near the edges by about 1 meV. The crystal's lattice planes lie up to 12.5 Å apart, so each k-point near a band edge was put on a line of 16 across the zone, at right angles to those planes. As a check, the sums were repeated with lines of half as many, and with a Fourier series that is smoother from one line to the next, each time with other random shifts. That changes the given tables of Seebeck coefficients and conductivities by 1% or less, with a coefficient's size taken as at least 86 μV/K and at most 500.", "The undoped values hang on the gap, and the coefficient above all on the assumption that electrons and holes have the same relaxation time. At 900 K the two sets disagree even in its sign, so the bands alone don't settle it. At 300 K they hold only for a perfect crystal, since a real one's defects can outnumber so few carriers.", "A null Seebeck coefficient at one doping is where the Fermi level would lie over 0.5 eV beyond the gap, which wasn't calculated.", "The values without an axis are for grains of all orientations side by side. It can conduct under 5% as well along c as it does at best, so the coefficient there is of little use, and a few carriers of the other sign can set it.", "The highest power factor is sought among the dopings of 10¹⁷ to 10²¹ per cm³ that give the coefficient the carriers' own sign, and leave the Fermi level within 0.5 eV of the gap. At 900 K it is still rising at one of those limits. At 900 K its coefficient is under 100 μV/K in size, so the carriers' own conduction of heat would leave a poor thermoelectric.", "The remaining notes are on the crystal's structure and ground state.", "Another structure of this formula, one built by analogy with a form of PbBi₂S₄, in space group Pnma, lies 9 meV per atom below the crystal."]}, "run_times": {"this_property": ["r²SCAN single point, 2 runs (7 atoms): 4 s (256 k-points) and 6 s (64 k-points) on 4 vCPUs.", "r²SCAN single point with band energies, 3 runs (7 atoms, 64 k-points): from 4 s (bands at 11 k-points) to 10 s (bands at 14 k-points) on 4 vCPUs (Intel Xeon), summing to 24 s.", "r²SCAN+SOC single point with band energies, 3 runs (7 atoms, 64 k-points): from 5 s (bands at 30 k-points) to 25 s (bands at 183 k-points) on 16 vCPUs (AMD EPYC), summing to 47 s.", "r²SCAN+SOC single point with band energies, 12 runs (7 atoms, 64 k-points): from 76 s to 1.7 min (both of those: bands at 239 k-points) on 4 vCPUs (Intel Xeon), summing to 18 min.", "BoltzTraP2, band interpolation and Boltzmann transport, 3 runs (7 atoms, 6 bands): from 41 s (1,660 irreducible k-points) to 2.8 min (3,300 irreducible k-points) on 4 vCPUs (AMD EPYC), summing to 5.7 min.", "Together these used 1.8 vCPU-hours."]}}